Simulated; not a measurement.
{"property": "how strain changes a hop's barrier", "host": "zinc-blende GaAs", "formula": "GaAs", "defect": "an interstitial He", "symbol": "He_i", "method": "Plane-wave PAW DFT, in a supercell of 256 sites with one k-point away from Γ, Gaussian smearing of 0.01 eV and no symmetry, at 0 K and without vibrations, dispersion or spin–orbit coupling. The starts are the lowest form and the highest saddle of the lowest path for long-range travel that a search with elastic bands had found in r²SCAN, without strain and with an older build. r²SCAN relaxed the atoms to 0.005 eV/Å without strain, and to 0.01 at each strain of the series. The saddle, to twice those forces, came from a minimum-mode search that tested its curvature and order once but not its ends, and was mostly followed by relaxations across that mode and our own Newton steps along it. HSE06 and PBEsol each moved the atoms again, without strain. Each method has its own lattice and elastic constants, and its cutoff's middle is 450 eV in r²SCAN, 390 eV in HSE06 and 390 eV in PBEsol. Each relaxed cell was searched for lower electronic states. A strained one starts from the unstrained structure and magnetic order, so another form may come lower under strain. Dipoles come from the stress less the perfect supercell's, averaged over the defect's own symmetry.", "known_error": "This kind missed its check against measurements. The main methods missed five measured migration volumes, all small, by 93% of their mean size on average. Only one was in a host with a gap, germanium, where r²SCAN has the right sign but over twice the size. No saddle's anisotropy was checked. A migration volume can depend on the supercell's size, mostly in oxides and Ge. In r²SCAN a larger supercell changed 13 of 77 migration volumes by over 10% and 0.5 Å³, with a median of 19% among those. Ten of them were among the 32 in oxides, and two among the five in Ge.", "definitions": "Strain and stress are positive in tension. The conventional cell's a lies along x and its b in the plane of x and y, and tensors are listed as xx, yy, zz, yz, xz and xy. The elastic dipole is minus the formation energy's slope in the strain, with the atoms' chemical potentials fixed. The relaxation volume is that energy's slope in the pressure, where 1 Å³ is 6.24 meV/GPa. It's the crystal's change of volume at a fixed number of sites. An atom's listed neighbours are only its nearest, and may leave out bonds that are over about a tenth longer. The barrier is the saddle's energy over the lowest form's, which needn't lie beside it, and leaves out the defect's formation. The migration dipole is the saddle's less the mean over the lowest form's orientations, and a positive migration volume means that pressure raises the barrier. Under biaxial strain the crystal is a film on the named plane with a free face, and under uniaxial stress a bar along the named direction with free sides, both by linear elasticity. Slopes are for the printed orientation under each equivalent plane or direction. The series takes at each sign the one that lowers the energy most, as if the defect could turn, and does so for the form and the saddle separately, so it gives the easiest copy of this hop, which needn't be enough for long-range travel. The barrier's slopes hold only while a strain splits the lowest form's orientations by less than kT.", "notes": ["This charge needn't be the stable one at a given Fermi level."], "host_crystal": {"space_group": "F-43m", "a_b_c_Å": {"r²SCAN": [5.668, 5.668, 5.668], "HSE06": [5.684, 5.684, 5.684], "PBEsol": [5.659, 5.659, 5.659]}, "volume_per_atom_Å3": {"r²SCAN": 22.76, "HSE06": 22.95, "PBEsol": 22.66}, "bulk_modulus_GPa": {"r²SCAN": 72, "HSE06": 72, "PBEsol": 69}, "elastic_constants_in_r²SCAN_GPa": {"C11": 117, "C12": 50, "C44": 60}, "band_gap_eV": {"r²SCAN": 0.96, "HSE06": 1.28, "PBEsol": 0.43}, "gap_under_pressure_meV_per_GPa": {"r²SCAN": 110.7, "HSE06": 117.0, "PBEsol": 107.0}}, "lowest_form": {"charge": 0, "net_spin_μB": 0, "structure_in_r²SCAN": {"point_group_within_0.04_Å": "-43m", "in_words": "One He lies between the sites, with 4 Ga at 2.50 Å and 6 As at 2.84 Å.", "nearest_atoms_Å": ["He 0.00 0.00 0.00", "Ga 1.45 -1.45 1.45", "Ga -1.45 1.45 1.45", "Ga -1.45 -1.45 -1.45", "Ga 1.45 1.45 -1.45", "As -2.84 0.00 0.00", "As 0.00 -2.84 0.00", "As 2.84 0.00 0.00", "As 0.00 2.84 0.00", "As 0.00 0.00 2.84", "As 0.00 0.00 -2.84"]}, "Bader_charges_and_volumes_in_r²SCAN": "He -0.07 e and 6.1 Å³; the perfect host's As -0.77 e and 28.9 Å³; the perfect host's Ga +0.77 e and 16.6 Å³", "elastic_dipole_eV": {"r²SCAN": [2.0, 2.0, 2.0, 0.0, 0.0, 0.0], "HSE06": [1.9, 1.9, 1.9, 0.0, 0.0, 0.0], "PBEsol": [1.8, 1.8, 1.8, 0.0, 0.0, 0.0]}, "relaxation_volume_Å3": {"r²SCAN": 4.4, "HSE06": 4.2, "PBEsol": 4.1}}, "saddle": {"charge": 0, "net_spin_μB": 0, "structure_in_r²SCAN": {"point_group_within_0.04_Å": "3m", "in_words": "One He lies between the sites, with 3 As at 2.42 Å and 3 Ga at 2.43 Å.", "nearest_atoms_Å": ["He 0.00 0.00 0.00", "As -0.80 -0.80 2.14", "As 2.14 -0.80 -0.80", "As -0.80 2.14 -0.80", "Ga 0.70 0.70 -2.22", "Ga 0.70 -2.22 0.70", "Ga -2.22 0.70 0.70"]}, "Bader_charges_and_volumes_in_r²SCAN": "He -0.08 e and 6.0 Å³", "elastic_dipole_eV": {"r²SCAN": [3.3, 3.3, 3.3, -1.7, -1.7, -1.7], "HSE06": [3.2, 3.2, 3.2, -1.6, -1.6, -1.6], "PBEsol": [3.0, 3.0, 3.0, -1.5, -1.5, -1.5]}, "relaxation_volume_Å3": {"r²SCAN": 7.2, "HSE06": 7.0, "PBEsol": 6.9}}, "hop": {"largest_moves_between_its_ends": "He by (1.4, 1.4, 1.4) Å", "barrier_eV": {"r²SCAN": 0.69, "HSE06": 0.66, "PBEsol": 0.61}, "migration_dipole_eV": {"r²SCAN": [1.3, 1.3, 1.3, -1.7, -1.7, -1.7], "HSE06": [1.3, 1.3, 1.3, -1.6, -1.6, -1.6], "PBEsol": [1.2, 1.2, 1.2, -1.5, -1.5, -1.5]}, "migration_volume_Å3": {"r²SCAN": 2.8, "HSE06": 2.8, "PBEsol": 2.8}, "slopes_of_the_barrier": {"meV_per_%_of_biaxial_strain": {"(0 0 1), (0 1 0), (1 0 0)": {"r²SCAN": -15, "HSE06": -14, "PBEsol": -13}}, "meV_per_%_of_strain_under_uniaxial_stress": {"[1 1 0], [0 1 1], [1 0 1]": {"r²SCAN": 10, "HSE06": 9, "PBEsol": 9}, "[1 -1 0], [1 0 -1], [0 1 -1]": {"r²SCAN": -24, "HSE06": -23, "PBEsol": -22}}}, "classical_rates_with_an_assumed_prefactor_of_1e13_per_s": {"at_400_°C": {"log10_of_hops_per_s": {"r²SCAN": 7.9, "HSE06": 8.1, "PBEsol": 8.4}, "factor_at_1_GPa_of_pressure": {"r²SCAN": 0.74, "HSE06": 0.74, "PBEsol": 0.74}, "range_of_the_methods_in_decades": 0.6}}}, "agreement_of_the_methods": "Each of the defect's volumes and slopes has 3 methods. Of the 6 that aren't close to zero, they agree on every sign, and their range is a median 7% of the largest size.", "series_in_r²SCAN": {"hydrostatic_pressure": {"volume_change_%": [-1.5, 0.0, 1.5], "pressure_GPa": [1.13, 0.0, -1.05], "lowest_form": {"change_in_formation_energy_meV": [30, 0, -29], "mean_distance_from_He_to_its_4_nearest_Ga_Å": [2.492, 2.505, 2.517]}, "saddle": {"change_in_formation_energy_meV": [50, 0, -48], "mean_distance_from_He_to_its_3_nearest_As_Å": [2.412, 2.424, 2.436]}, "barrier_eV": [0.706, 0.686, 0.667]}, "biaxial_strain_on_(0 0 1)_unless_another_is_named": {"strain_%": [-2.0, -1.0, 0.0, 1.0, 2.0], "stress_GPa": [-2.68, -1.29, 0.0, 1.2, 2.31], "volume_change_per_unit_strain": 1.15, "lowest_form": {"change_in_formation_energy_meV": [53, 24, 0, -21, -38], "mean_distance_from_He_to_its_4_nearest_Ga_Å": [2.486, 2.496, 2.505, 2.514, 2.524]}, "saddle": {"change_in_formation_energy_meV": [77, 38, 0, -37, -72], "mean_distance_from_He_to_its_3_nearest_As_Å": [2.408, 2.416, 2.424, 2.433, 2.442]}, "barrier_eV": [0.71, 0.699, 0.686, 0.67, 0.652]}, "uniaxial_stress_along_[1 1 0]_unless_another_is_named": {"strain_%": [-1.0, 0.0, 1.0], "stress_GPa": [-1.26, 0.0, 1.19], "volume_change_per_unit_strain": 0.56, "lowest_form": {"change_in_formation_energy_meV": [12, 0, -11], "mean_distance_from_He_to_its_4_nearest_Ga_Å": [2.5, 2.505, 2.509]}, "saddle": {"direction": ["[1 1 0]", null, "[1 -1 0]"], "change_in_formation_energy_meV": [1, 0, -35], "mean_distance_from_He_to_its_3_nearest_As_Å": [2.423, 2.424, 2.432]}, "barrier_eV": [0.676, 0.686, 0.662]}}, "run_times": ["r²SCAN relaxation and search for lower states of the perfect supercell, in the DFT code (256 atoms): 281 s on 32 vCPUs (AMD EPYC).", "r²SCAN relaxation and search for lower states, in the DFT code (257 atoms): 526 s on 32 vCPUs (AMD EPYC 9755).", "r²SCAN relaxations and searches for lower states under strain of the perfect supercell, in the DFT code, 4 runs (256 atoms): 476 to 838 s each on 32 vCPUs (AMD EPYC).", "r²SCAN relaxations and searches for lower states under strain, in the DFT code (257 atoms): 3,641 s on 32 vCPUs (AMD EPYC 9755).", "r²SCAN saddle search and search for lower states, in the DFT code (257 atoms): 1,996 s on 32 vCPUs (AMD EPYC 9755).", "r²SCAN saddle searches and searches for lower states under strain, in the DFT code (257 atoms): 3,547 s on 32 vCPUs (AMD EPYC 9755).", "HSE06 relaxation and search for lower states of the perfect supercell, in the DFT code (256 atoms): 90 s on one H200.", "HSE06 relaxation and search for lower states, in the DFT code (257 atoms): 97 s on one H100.", "HSE06 saddle search and search for lower states, in the DFT code (257 atoms): 108 s on one H100.", "PBEsol relaxation and search for lower states of the perfect supercell, in the DFT code (256 atoms): 171 s on 32 vCPUs (AMD EPYC).", "PBEsol relaxation and search for lower states, in the DFT code (257 atoms): 306 s on 32 vCPUs (AMD EPYC 9755).", "PBEsol saddle search and search for lower states, in the DFT code (257 atoms): 389 s on 32 vCPUs (AMD EPYC 9755)."]}